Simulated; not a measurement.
{"title": "On bare CuO(111), one Cu atom takes 2 Cl and then 2 NH₃", "sort": "ligand addition", "process": "A model of a step in thermal atomic layer etching. Materials and reagents are varied systematically, so this pair needn't be a known or workable etch.", "surface": "bare CuO(111). The reacting atom is one of the top Cu atoms, chosen for its low coordination. It starts with 3 O as neighbours.", "notation": "Each energy is that of its equation's right side less the left, so it's negative where energy is released. What isn't in square brackets is a gas.", "series": [{"series": "On oxides, a metal atom takes 2 Cl and then 2 NH₃", "what_changes": "the surface", "here": "bare CuO(111)"}, {"series": "On bare CuO(111), one Cu atom takes 2 Cl and then 2 of a neutral base", "what_changes": "the ligand", "here": "NH₃"}, {"series": "On bare CuO(111), one Cu atom takes 2 Cl and then one NH₃ after another", "what_changes": "their number", "here": 2}], "method": {"slab": "The slab was cut from the crystal, at r²SCAN+rVV10's lattice, as a stoichiometric and nonpolar one whose ending the learned potential PET-MAD chose. Both its sides were relaxed in r²SCAN+rVV10 before its lowest atoms were held. Its ions start in high spin, in an antiferromagnetic order. The searches for lower electronic states keep that order, and no Hubbard U is used. For this record DFT relaxed all but the 32 held atoms of the slab's 128 (Cu₆₄O₆₄), in a periodic cell of 11.49 by 12.90 Å at 111° (1.39 nm²) that is 27.5 Å high.", "dft": "Plane-wave PAW DFT in our DFT code, with a cutoff of 570 eV (around which the plane waves fade out), a 2×2 mesh of k-points shifted from Γ by 0.5 and 0.5 of a step, Gaussian smearing of 0.02 eV and a dipole correction. Each gas is one molecule in a box, at the same cutoff. Structures were converged on r²SCAN+rVV10's own forces, to 0.03 eV/Å unless a doubt says otherwise, by our optimiser, in which a learned potential only chooses the next point. Each energy is then a single point with a search for lower electronic states, magnetic ones included. The values in HSE06-D3(BJ), rev-vdW-DF2 and RPBE are such single points on r²SCAN+rVV10's structures, and not those methods' own minima or saddles. RPBE has no dispersion term, so can put a state that dispersion binds, as it does a large adsorbed molecule, far too high.", "search": "Each changed surface was searched with the potential PET-MAD-S 1.6, learned from r²SCAN without spin, with D3(BJ) added, in 480 to 816 relaxations from random starts, short hot dynamics, ligands placed anew, hops of anions and hops of protons. The lowest forms were then annealed and ranked again by a second learned potential, for further starts. Only forms in which every ligand is whole and bonded to the reacting atom, and no other metal atom has moved by over 1.6 Å, were counted. Those counts include a deeper search, from new starts and with more moves of anions, for the surface with 2 Cl and 1 NH₃ on its Cu atom and 2 H on its O atoms, the surface with 2 Cl and 2 NH₃ on its Cu atom and 2 H on its O atoms and the surface without its Cu atom and with 2 H in its place. Some of its starts had the Cl and OH where other ligands' searches had put them. The vacancy was also searched without the limit on moves, which found nothing over 0.1 eV below the given form. More starts were then made from these states' forms and their relatives' (with other ligands, or more or fewer, on this slab or a like one), and most were first relaxed and ranked with a second learned potential. Such a start led DFT to the given form of [the surface without its Cu atom and with 2 H in its place]. This record's counts and times leave out that ranking, and the starts that weren't kept. Molecules' shapes and spins were searched with the learned potential OrbMol-v2. DFT relaxed the lowest one or few of each, and its own lowest is given. A lower form may exist.", "crystal": "The bulk crystal is CuO in the space group P2_1/c, relaxed in r²SCAN+rVV10, with a 3×6×4 mesh of k-points. It starts as an antiferromagnet, and its largest moment in μB ends at 0.7 in HSE06-D3(BJ), 0.4 in RPBE, 0.3 in rev-vdW-DF2 and 0.6 in r²SCAN+rVV10."}, "known_errors": ["This sort of step hasn't been checked against measurements on surfaces.", "A search with twice the effort and another seed led DFT to a form of one of the changed surfaces over 0.1 eV lower in 11 of 46 repeated cases (by up to 1.33 eV). Those repeats were made without any deeper search. On halides, slabs with 1.5 to 2.1 times the atoms changed 12 cases' energies by 0.076 eV on average (2.1% of their mean size), and by at most 0.22. VASP, on the same structures and where it found the same total moments, changed 26 cases' energies by 0.035 eV on average (1.3% of their mean size), and by at most 0.18. A finer k-mesh changed 24 cases' energies by 0.007 eV on average (0.2% of their mean size), and by at most 0.08.", "With two or more ligands on the atom, one search alone can miss a far lower form. ", "Molecules and crystals passed our check of the changes between like cases, against measured or tabulated enthalpies, which include the vibrations that these energies lack. r²SCAN+rVV10's mean errors, with their shares of the enthalpies' mean size, were 0.17 eV (5%) for 19 sublimations of halides, 0.10 eV (9%) for 13 gaseous dimers and adducts, 0.31 eV (33%) for 9 gas reactions that each exchange two to four F for Cl (half of it from InF₃ alone) and 0.33 eV (35%) for 4 reactions that form gaseous acetylacetonates. In the first two groups its values mostly lie above the enthalpies. On r²SCAN+rVV10's structures the four shares were 4, 8, 50 and 52% in HSE06-D3(BJ); 11, 10, 39 and 46% in rev-vdW-DF2; 43, 42, 41 and 53% in RPBE; 4, 5, 35 and 24% in ωB97M-V.", "Energies are electronic ones, extrapolated to no smearing, with no zero-point, thermal or entropy terms and no spin–orbit coupling. They hold for this slab and coverage, and the slab's size wasn't varied for this case.", "These are differences between minima. No barrier was calculated, nor any decomposition of the ligands, and each gas is the one written molecule, though some would condense or form larger ones."], "doubts": ["r²SCAN+rVV10 makes CuO's cell 10% shorter along a and 14% longer along b than measured (Crystallography Open Database, 7212242), and the slab has that lattice.", "Some of these results are doubtful; see the notes after them."], "values": [{"quantity": "energy to take up the last ligand", "definition": "[the surface with 2 Cl and 1 NH₃ on its Cu atom and 2 H on its O atoms] + NH₃ → [the surface with 2 Cl and 2 NH₃ on its Cu atom and 2 H on its O atoms]", "eV": {"r²SCAN+rVV10": -0.71, "HSE06-D3(BJ)": -0.81, "rev-vdW-DF2": -0.75, "RPBE": -0.37}, "agreement": "The 3 methods with dispersion agree on the sign, and span 0.10 eV, or 14% of r²SCAN+rVV10's value. RPBE, without dispersion, has the same sign as r²SCAN+rVV10."}, {"quantity": "energy for the atom to leave with its ligands", "definition": "[the surface with 2 Cl and 2 NH₃ on its Cu atom and 2 H on its O atoms] → [the surface without its Cu atom and with 2 H in its place] + CuCl₂(NH₃)₂", "eV": {"r²SCAN+rVV10": 2.34, "HSE06-D3(BJ)": 1.67, "rev-vdW-DF2": 2.48}}, {"quantity": "energy of the whole removal from this site", "definition": "[the starting surface] + 2 HCl + 2 NH₃ → [the surface without its Cu atom and with 2 H in its place] + CuCl₂(NH₃)₂", "eV": {"r²SCAN+rVV10": -2.74, "HSE06-D3(BJ)": -2.9, "rev-vdW-DF2": -2.14, "RPBE": -2.04}, "agreement": "The 3 methods with dispersion agree on the sign, and span 0.76 eV, or 28% of r²SCAN+rVV10's value. RPBE, without dispersion, has the same sign as r²SCAN+rVV10."}, {"quantity": "energy of the whole removal from the bulk crystal", "definition": "[one Cu atom's share of the bulk crystal] + 2 HCl + 2 NH₃ → CuCl₂(NH₃)₂ + H₂O", "eV": {"r²SCAN+rVV10": -1.74, "HSE06-D3(BJ)": -1.82, "rev-vdW-DF2": -1.69, "RPBE": -1.98}, "agreement": "The 3 methods with dispersion agree on the sign, and span 0.13 eV, or 7% of r²SCAN+rVV10's value. RPBE, without dispersion, has the same sign as r²SCAN+rVV10."}], "notes": ["In the search for the surface with 2 Cl and 1 NH₃ on its Cu atom and 2 H on its O atoms, the learned potential met a form 0.75 eV below its own lowest, in which a ligand was no longer bonded to the reacting atom, and which DFT didn't calculate. That form was passed over, so the state may be metastable.", "With 2 Cl and 1 NH₃, the Cu atom has moved 6.1 Å from its site, and is already partly removed.", "In the search for the surface with 2 Cl and 2 NH₃ on its Cu atom and 2 H on its O atoms, DFT met a form 0.25 eV lower in which a ligand was no longer bonded to the reacting atom. That form was passed over, so the state may be metastable.", "For the surface with 2 Cl and 2 NH₃ on its Cu atom and 2 H on its O atoms, a form whose total moment is 1 μB larger lies only 0.19 eV higher in r²SCAN+rVV10. The other methods didn't calculate it.", "With 2 Cl and 2 NH₃, the Cu atom has moved 5.8 Å from its site, and is already partly removed.", "In RPBE and rev-vdW-DF2 a slab has next to no gap where r²SCAN+rVV10 gives it one, so those values are less sure.", "rev-vdW-DF2's values are less sure, since the program warned of the starting surface, the surface with 2 Cl and 1 NH₃ on its Cu atom and 2 H on its O atoms, the surface with 2 Cl and 2 NH₃ on its Cu atom and 2 H on its O atoms and the surface without its Cu atom and with 2 H in its place (changed order, unconfirmed state).", "In rev-vdW-DF2 the atoms' moments differ much from r²SCAN+rVV10's in the starting surface, the surface with 2 Cl and 1 NH₃ on its Cu atom and 2 H on its O atoms, the surface with 2 Cl and 2 NH₃ on its Cu atom and 2 H on its O atoms and the surface without its Cu atom and with 2 H in its place.", "RPBE's values are less sure, since the program warned of the starting surface, the surface with 2 Cl and 1 NH₃ on its Cu atom and 2 H on its O atoms, the surface with 2 Cl and 2 NH₃ on its Cu atom and 2 H on its O atoms and the surface without its Cu atom and with 2 H in its place (changed order, lower energy magnetic state, unconfirmed state, unfinished search).", "In RPBE the atoms' moments differ much from r²SCAN+rVV10's in the starting surface, the surface with 2 Cl and 1 NH₃ on its Cu atom and 2 H on its O atoms, the surface with 2 Cl and 2 NH₃ on its Cu atom and 2 H on its O atoms and the surface without its Cu atom and with 2 H in its place."], "states": {"about": "All of these are r²SCAN+rVV10's, unless a key names another method. An atom's number is its place in the cell, and a bonded neighbour is any atom within about 1.3 times the sum of the covalent radii. Atoms' moments are Hirshfeld's. A slab's gap and edges are those of the whole thin slab at its k-points, surface states and underside included, so they aren't the material's own. Those points omit Γ, so they can overstate even the slab's gap, and serve only to compare states. Where a molecule has no bound empty level, its LUMO is a state of its box. The dipole is the whole cell's, and is positive where its positive end is on top. Numbers differ from state to state. Positions are those of the reacting atom, its ligands and their bonded neighbours, or of the atoms around a vacancy, with the vacuum along +z.", "each": [{"state": "the starting surface", "formula": "Cu₆₄O₆₄", "bonded_neighbours_Å": {"Cu60": "O120 1.81, O112 1.90, O100 1.93"}, "bonds_that_tie_it_to_the_surface_Å": {"Cu60": [1.81, 1.9, 1.93]}, "bader_charges_e": {"Cu60": 0.99}, "moments_muB": {"cell": 0.0, "Cu60": 0.51, "sizes on the other Cu": "0.51 to 0.57"}, "gap_eV": {"r²SCAN+rVV10": 0.4, "HSE06-D3(BJ)": 2.13}, "band_edges_from_the_vacuum_eV": {"r²SCAN+rVV10": {"highest_filled": -5.41, "lowest_empty": -5.01}, "HSE06-D3(BJ)": {"highest_filled": -6.24, "lowest_empty": -4.11}}, "dipole_e_Å": 0.0, "positions_Å": "Cu60 -0.82 9.62 13.59; O100 -0.86 9.41 11.67; O112 -0.52 11.47 13.26; O120 -1.07 7.91 14.11"}, {"state": "the surface with 2 Cl and 1 NH₃ on its Cu atom and 2 H on its O atoms", "formula": "Cu₆₄NH₅O₆₄Cl₂", "other_starts_relaxed_by_dft_lie_higher_by_eV": [0.05, 0.05, 0.14, 0.14], "bonded_neighbours_Å": {"Cu60": "N133 2.05, Cl130 2.21, Cl132 2.23, Cu36 2.42", "H129": "O120 0.98", "H131": "O119 0.97"}, "bonds_that_tie_it_to_the_surface_Å": {"Cu60": "none"}, "ligands'_bonds_to_metal_atoms_Å": ["Cl: Cl130–Cu45 2.33, Cl130–Cu60 2.21", "Cl: Cl132–Cu60 2.23, Cl132–Cu62 2.28", "NH₃: N133–Cu60 2.05"], "rise_from_its_starting_place_Å": 2.14, "bader_charges_e": {"Cu60": 0.71, "Cl130": -0.57, "Cl132": -0.58, "N133": -1.12, "sum over the ligands": -1.03}, "moments_muB": {"cell": 0.0, "Cu60": -0.18, "sizes on the other Cu": "0.09 to 0.59"}, "gap_eV": {"r²SCAN+rVV10": 0.22, "HSE06-D3(BJ)": 1.61}, "dipole_e_Å": 0.48}, {"state": "the surface with 2 Cl and 2 NH₃ on its Cu atom and 2 H on its O atoms", "formula": "Cu₆₄N₂H₈O₆₄Cl₂", "other_starts_relaxed_by_dft_lie_higher_by_eV": [0.19, 0.27, 0.31, 0.34], "bonded_neighbours_Å": {"Cu60": "N131 1.95, N136 1.95, Cl135 2.54, Cl140 2.62", "H129": "O120 0.98", "H130": "O119 0.97"}, "bonds_that_tie_it_to_the_surface_Å": {"Cu60": "none"}, "ligands'_bonds_to_metal_atoms_Å": ["NH₃: N131–Cu60 1.95", "Cl: Cl135–Cu60 2.54, Cl135–Cu62 2.23", "NH₃: N136–Cu60 1.95", "Cl: Cl140–Cu36 2.43, Cl140–Cu45 2.33, Cl140–Cu60 2.62"], "rise_from_its_starting_place_Å": 2.96, "bader_charges_e": {"Cu60": 0.66, "N131": -1.12, "Cl135": -0.64, "N136": -1.13, "Cl140": -0.6, "sum over the ligands": -0.98}, "moments_muB": {"cell": 0.0, "Cu60": -0.02, "sizes on the other Cu": "0.09 to 0.59"}, "gap_eV": {"r²SCAN+rVV10": 0.07, "HSE06-D3(BJ)": 1.04}, "band_edges_from_the_vacuum_eV": {"HSE06-D3(BJ)": {"highest_filled": -4.78, "lowest_empty": -3.74}}, "dipole_e_Å": 0.82, "positions_Å": "Cu36 5.08 9.72 13.70; Cu45 7.77 9.68 13.66; Cu60 4.16 10.62 16.55; Cu62 1.95 9.84 13.69; O119 1.73 7.90 14.17; O120 -1.10 7.81 14.11; H129 -1.02 8.59 13.53; H130 1.62 8.05 15.13; N131 4.16 12.57 16.66; H132 3.26 12.95 16.39; H133 4.84 13.03 16.04; H134 4.36 12.89 17.60; Cl135 1.72 10.38 15.85; N136 4.31 8.71 16.91; H137 4.42 8.27 15.98; H138 3.50 8.31 17.37; H139 5.14 8.47 17.45; Cl140 6.56 10.28 15.56"}, {"state": "NH₃", "formula": "NH₃", "bader_charges_e": {"N1": -1.05}}, {"state": "the surface without its Cu atom and with 2 H in its place", "formula": "Cu₆₃H₂O₆₄", "other_starts_relaxed_by_dft_lie_higher_by_eV": [0.12, 0.29, 0.41], "bonded_neighbours_Å": {"H128": "O119 0.98", "H129": "O111 0.97", "O119": "H128 0.98, Cu47 1.92, Cu60 1.93", "O99": "Cu46 1.88, Cu59 1.90, Cu41 1.91", "O111": "H129 0.97, Cu46 1.97, Cu57 1.98, Cu63 1.99"}, "moments_muB": {"cell": -1.0, "sizes on the other Cu": "0.50 to 0.58"}, "gap_eV": {"r²SCAN+rVV10": 0.39, "HSE06-D3(BJ)": 2.08}, "dipole_e_Å": 0.04, "positions_Å": "O99 -0.85 9.39 11.75; O111 -0.52 11.60 13.22; O119 -1.08 7.90 14.08; H128 -1.01 8.57 13.36; H129 -0.58 10.71 13.60"}, {"state": "CuCl₂(NH₃)₂", "formula": "CuN₂H₆Cl₂", "bonded_neighbours_Å": {"Cu1": "N8 2.00, N4 2.00, Cl2 2.23, Cl3 2.23"}, "bader_charges_e": {"Cu1": 1.0, "Cl2": -0.67, "Cl3": -0.67, "N4": -1.07, "N8": -1.07}, "moments_muB": {"molecule": 1.0, "Cu1": 0.57, "Cl2": 0.13, "Cl3": 0.13}, "homo_lumo_gap_eV": {"r²SCAN+rVV10": 1.69, "HSE06-D3(BJ)": 3.58}, "positions_Å": "Cu1 8.50 8.50 7.99; Cl2 8.72 10.18 6.55; Cl3 8.29 6.83 9.45; N4 10.48 8.22 7.98; H5 10.82 8.10 8.93; H6 10.94 9.01 7.53; H7 10.70 7.37 7.47; N8 6.52 8.76 7.99; H9 6.29 9.57 8.57; H10 6.06 7.94 8.37; H11 6.20 8.96 7.05"}, {"state": "HCl", "formula": "HCl", "bonded_neighbours_Å": {"H1": "Cl2 1.28"}, "bader_charges_e": {"H1": 0.29, "Cl2": -0.29}}, {"state": "H₂O", "formula": "H₂O", "bonded_neighbours_Å": {"H1": "O2 0.96"}, "bader_charges_e": {"H1": 0.57, "O2": -1.14}}]}, "notes_on_the_results": {"doubts": ["In the surface with 2 Cl and 2 NH₃ on its Cu atom and 2 H on its O atoms Cu60 has lost its one unpaired spin, so it has gained or lost an electron, which the equation doesn't show."]}, "run_times": ["r²SCAN+rVV10 relaxation in our DFT code, with the learned potential PET-MAD choosing the steps, 21 runs (128 to 140 atoms): 198 to 1,529 s each on 32 vCPUs (AMD EPYC, AMD EPYC 9755, Intel Xeon, Intel Xeon 6975P-C).", "r²SCAN+rVV10 single point in our DFT code, with a search for lower electronic states, 21 runs (128 to 140 atoms): 407 to 1,691 s each on 32 vCPUs (AMD EPYC, AMD EPYC 9755, Intel Xeon, Intel Xeon 6975P-C).", "search for low forms with the learned potential PET-MAD and D3(BJ), 20 runs (129 to 156 atoms): 971 to 4,401 s each on 16 vCPUs (AMD EPYC, Intel Xeon).", "search for low forms with the learned potential PET-MAD and D3(BJ) (128 atoms): 2,122 s on 32 vCPUs (AMD EPYC).", "rev-vdW-DF2 single point in our DFT code, with a search for lower electronic states, 5 runs (128 to 140 atoms): 1,757 to 5,895 s each on 32 vCPUs (AMD EPYC, AMD EPYC 9755).", "RPBE single point in our DFT code, with a search for lower electronic states, 5 runs (128 to 140 atoms): 2,203 to 6,934 s each on 32 vCPUs (AMD EPYC, AMD EPYC 9755, Intel Xeon 6975P-C).", "HSE06-D3(BJ) single point in our DFT code, with a search for lower electronic states, 5 runs (128 to 140 atoms): 46 to 89 s each on one H100.", "anneals by molecular dynamics, and relaxations with a learned potential, and not DFT, 4 runs (129 to 140 atoms): 55 to 165 s each on one shared H100.", "search for a molecule's low forms with the learned potential OrbMol-v2, 4 runs (2 to 11 atoms): 8 to 31 s each on 8 vCPUs (AMD EPYC).", "r²SCAN+rVV10 relaxation of a molecule in our DFT code, with the learned potential OrbMol-v2 choosing the steps, 4 runs (2 to 11 atoms): 13 to 126 s each on 16 vCPUs (AMD EPYC, Intel Xeon).", "r²SCAN+rVV10 single point of a molecule in our DFT code, with a search for lower electronic states, 3 runs (2 to 4 atoms): 32 to 37 s each on 8 vCPUs (AMD EPYC).", "rev-vdW-DF2 single point of a molecule in our DFT code, with a search for lower electronic states, 3 runs (2 to 4 atoms): 18 to 23 s each on 8 vCPUs (AMD EPYC).", "RPBE single point of a molecule in our DFT code, with a search for lower electronic states, 3 runs (2 to 4 atoms): 9 to 12 s each on 8 vCPUs (AMD EPYC).", "HSE06-D3(BJ) single point of a molecule in our DFT code, with a search for lower electronic states, 3 runs (2 to 4 atoms): 17 to 23 s each on 8 vCPUs (AMD EPYC).", "ωB97M-V single point of a molecule in our DFT code, with a search for lower electronic states, 3 runs (2 to 4 atoms): 60 to 68 s each on 8 vCPUs (AMD EPYC).", "r²SCAN+rVV10 single point of a molecule in our DFT code, with a search for lower electronic states (11 atoms): 79 s on 16 vCPUs (AMD EPYC).", "rev-vdW-DF2 single point of a molecule in our DFT code, with a search for lower electronic states (11 atoms): 43 s on 16 vCPUs (Intel Xeon).", "RPBE single point of a molecule in our DFT code, with a search for lower electronic states (11 atoms): 19 s on 16 vCPUs (AMD EPYC).", "HSE06-D3(BJ) single point of a molecule in our DFT code, with a search for lower electronic states (11 atoms): 9 s on one H200.", "ωB97M-V single point of a molecule in our DFT code, with a search for lower electronic states (11 atoms): 15 s on one H200.", "r²SCAN+rVV10 single point of the bulk crystal in our DFT code, with a search for lower electronic states (16 atoms): 14 s on 16 vCPUs (AMD EPYC).", "rev-vdW-DF2 single point of the bulk crystal in our DFT code, with a search for lower electronic states (16 atoms): 15 s on 16 vCPUs (AMD EPYC).", "RPBE single point of the bulk crystal in our DFT code, with a search for lower electronic states (16 atoms): 12 s on 16 vCPUs (AMD EPYC).", "HSE06-D3(BJ) single point of the bulk crystal in our DFT code, with a search for lower electronic states (16 atoms): 17 s on one H200."]}